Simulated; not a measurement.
{"formula": "La4MgAg", "space_group": "P4/mmm", "property": "plasma frequency and Fermi velocity", "method": {"name": "r²SCAN", "program": "The DFT code and BoltzTraP2 26.3.1", "known_error": "In our tests on 28 metals, its plasma frequencies missed the measured ones by 13% in the median and were mostly too high, most of all in the magnets Fe and FeSn, at 1.7 and 2.6 times the measured."}, "notes": ["BoltzTraP2 interpolated the bands from 270 irreducible k-points. The sums over the Fermi surface are at 300 K, without spin–orbit coupling. The plasma frequency is Drude's, unscreened. All electrons are taken to have one mean free path λ, which isn't calculated. Correlations that make electrons heavier are left out.", "These are the figures of the magnetic order that is given, and can change much with that order.", "The remaining notes are on the crystal's structure and ground state.", "r²SCAN can give a metal moments that are too large, or that the real one lacks, and can choose the wrong order."], "values": {"plasma_frequency_eV": 3.41, "rms_fermi_velocity_1e5_m_per_s": 3.93, "resistivity_times_mean_free_path_1e-16_ohm_m2": 17.8, "lowest_plasma_frequency_eV": 2.86, "highest_plasma_frequency_eV": 3.66, "resistivity_times_mean_free_path_along_best_axis_1e-16_ohm_m2": 15.1, "resistivity_times_mean_free_path_along_worst_axis_1e-16_ohm_m2": 27.9, "spin_polarisation_of_current_percent": 7}, "structure": {"cell": {"a": 3.883, "c": 12.933}, "sites": [["La", "2g", 0, 0, 0.358], ["La", "2h", 0.5, 0.5, 0.1592], ["Mg", "1a", 0, 0, 0], ["Ag", "1d", 0.5, 0.5, 0.5]], "relaxed_in": "r²SCAN", "starting_structure": "a calculated one from the Alexandria database"}, "ground_state": {"method": "r²SCAN", "program": "dft", "energy_above_hull_meV_per_atom": 12, "magnetic_order": "ferromagnetic", "kind_of_order_is_decided_in_this_method": false}, "notes_on_the_results": {"notes": ["The plasma frequency is 3.66 eV in the ab plane and 2.86 along c, with a root mean square of 3.41.", "The resistivity times λ is 15.1 × 10⁻¹⁶ Ω m² in the ab plane and 27.9 along c, with a harmonic mean of 17.8.", "The mean plasma frequency is 2.49 eV for the majority spin and 2.33 eV for the minority spin, which add in squares. In these sums the two spins have 0.47 and 0.47 states per eV and atom, with root-mean-square velocities of 4.07 and 3.78 × 10⁵ m/s. With one relaxation time, the current's spin polarisation is 7%, in favour of the majority spin."]}, "run_times": {"this_property": ["r²SCAN single point with band energies, 5 runs (6 atoms, 484 k-points, spin-polarised): from 17 s (bands at 56 k-points) to 31 s (bands at 320 k-points) on 16 vCPUs (AMD EPYC), summing to 2.0 min.", "BoltzTraP2, band interpolation and Boltzmann transport, 3 runs (6 atoms): from 5 s (11 bands, 56 irreducible k-points) to 8 s (12 bands, 270 irreducible k-points) on 4 vCPUs (AMD EPYC), summing to 19 s.", "Together these used 33 vCPU-minutes."]}}